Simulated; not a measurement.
{"formula": "HfZrAl", "space_group": "P6_3/mmc", "property": "orbital make-up of the electronic states", "method": {"name": "r²SCAN, with Löwdin's projections of the states", "program": "our DFT code", "known_error": "In our tests on 61 crystals, our DFT code and VASP agreed within 0.05 eV on a centre and 1 point on a share nine times in ten, but another choice of orbitals often changes a share by 10 to 60% of itself, and typically moves a centre by 0.1 eV, or by 0.3 for an early metal's d and 0.7 for a metal's p."}, "notes": ["Our DFT code projects the states on free atoms' orbitals, made orthogonal by Löwdin's method, and our own script averages over energy, so counts and shares are approximate.", "A shell's centre is the mean energy of the middle 80% of its filled states, over all its element's atoms, and its marks are the means around their 10% and 90% points. Its count includes its share of the bonds, so a formally empty shell has one too.", "Energies are from the Fermi level, and states are counted down to −17 eV. A shell may have gaps between its marks, so its centre is a mean and needn't be a level. Weight in a distant band can pull a mark far out, and the centre too.", "Densities of states are of both spins, and are converged to about 5%, except beside narrow peaks and in dips. Those at the Fermi level are averaged over about 0.1 eV, so beside a steep edge they take in its tail.", "The rest of the states lies in shells that aren't named, such as most elements' outer s, or in no orbital, as between the atoms. Most metals' empty p shells aren't projected on, so their neighbours' counts and shares take in part of that weight.", "These states are calculated without spin–orbit coupling, which would split Hf 5d."], "structure": {"cell": {"a": 4.856, "c": 5.919}, "sites": [["Hf", "2c", "1/3", "2/3", 0.25], ["Zr", "2a", 0, 0, 0], ["Al", "2d", "1/3", "2/3", 0.75]], "relaxed_in": "r²SCAN", "starting_structure": "a calculated one from the Alexandria database"}, "values": {"filled_shells": {"Hf 5d": {"electrons_per_atom": 3.1, "centre_eV": -1.56, "lower_mark_eV": -4.3, "upper_mark_eV": -0.3}, "Zr 4d": {"electrons_per_atom": 3.1, "centre_eV": -1.45, "lower_mark_eV": -4.0, "upper_mark_eV": -0.3}, "Al 3p": {"electrons_per_atom": 2.4, "centre_eV": -2.17, "lower_mark_eV": -4.5, "upper_mark_eV": -0.7}}, "states_at_the_fermi_level_per_eV_per_atom": 0.86, "mean_states_per_eV_per_atom_in_ranges_from_the_fermi_level": {"−1.5 to 0 eV": 1.03, "−0.3 to 0 eV": 0.86, "0 to 0.3 eV": 0.86, "0 to 1.5 eV": 0.58}, "shares_at_the_fermi_level_percent": {"Zr 4d": 48, "Hf 5d": 37, "Al 3p": 8, "the rest": 7}, "states_at_the_fermi_level_per_eV_per_atom_of_its_element": {"Hf 5d": 0.95, "Zr 4d": 1.24, "Al 3p": 0.21}}, "ground_state": {"method": "r²SCAN", "program": "our DFT code", "energy_above_hull_meV_per_atom": 46, "magnetic_order": "none"}, "notes_on_the_results": {"notes": ["Within 1.5 eV of the Fermi level the density of states, per eV and atom and averaged over about 0.1 eV, is highest (1.55) at −1.40 eV. It stays above half of that from −1.63 to −1.23 eV, which reaches beyond those 1.5 eV. Within 1.5 eV of the Fermi level it is lowest (0.19) at +0.55 eV."]}, "run_times": {"this_property": ["Our DFT code, r²SCAN single point with density of states (6 atoms, 486 k-points, 2,816-point k-mesh for the density of states): 29 s on 4 vCPUs (AMD EPYC)."]}}